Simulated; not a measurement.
{"formula": "YGe", "space_group": "Pnma", "property": "electric field gradients and quadrupole couplings", "method": {"name": "r²SCAN", "program": "dft", "known_error": "In our tests on 74 crystals, 83 quadrupole couplings of various elements lay typically 10% from the measured ones, and within 25% four times in five, though small ones can be far off."}, "notes": ["The gradients are for atoms at rest. Vzz is the tensor's principal value of largest size. A coupling is the size of eQVzz/h, for the isotope's tabulated quadrupole moment Q (Stone, IAEA, INDC(NDS)-0833, 2021)."], "caution": "Some of these results are doubtful; see the notes after them.", "values": {"sites": {"Y": {"Vzz_1e21_V_per_m2": -1.76, "asymmetry": 0.96}, "Ge": {"Vzz_1e21_V_per_m2": -10.0, "asymmetry": 0.14, "Vzz_axis": "at 89° to its shortest bond (to Ge)", "isotope": "73Ge", "quadrupole_coupling_size_MHz": 47.5, "highest_NQR_line_MHz": 7.9}}}, "structure": {"cell": {"a": 7.973, "b": 3.941, "c": 5.78}, "sites": [["Y", "4c", 0.1804, 0.25, 0.1188], ["Ge", "4c", 0.0416, 0.25, 0.6426]], "relaxed_in": "r²SCAN", "starting_structure": "a calculated one from the Alexandria database"}, "ground_state": {"method": "r²SCAN", "program": "dft", "energy_above_hull_meV_per_atom": 0, "magnetic_order": "none"}, "notes_on_the_results": {"notes": ["Among the atoms of Ge, Vzz lies along 2 different directions.", "By Löwdin's projections, Ge's p orbital along the axis of Vzz holds 1.17 electrons, and the two across it 0.95 each on average. These counts move charge from anions to cations, so they compare only between sites with like neighbours, and to about 0.03 electron. In our tests such counts followed large changes of a gradient, but not always those of about 10%.", "At Y, a coarser mesh of k-points may change the gradient by up to a quarter, or by 0.04 × 10²¹ V/m² where it is small.", "Where the asymmetry is near 1, Vzz's sign and axis say little."]}, "run_times": {"this_property": ["r²SCAN single point with electric field gradients, 2 runs (8 atoms): 8 s (1,008 k-points) and 14 s (2,100 k-points) on 16 vCPUs (AMD EPYC).", "r²SCAN single point (8 atoms, 490 k-points): 22 s on 4 vCPUs (AMD EPYC).", "Together these used 7.3 vCPU-minutes."]}}